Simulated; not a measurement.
{"what": "The least recoil energy that knocks CuO off a surface, as in sputtering and in the ion step of plasma atomic layer etching", "surface": "bare Cu(111), then modified (added O: 1 in the cell, or 1.5 per nm²)", "kick": "It's given to the group CuO, led by its Cu, with ligands that it shared with its neighbours, along the outward normal. All its atoms get the same velocity, whereas a real collision usually hits one. Of a recoil of the Cu alone, only 80% would be the motion of the group as a whole, so its threshold could be quite different.", "series": "Other records change the material, its ending, the modifier, its coverage, the kicked atoms or the angle.", "method": "Born–Oppenheimer molecular dynamics in plane-wave PAW DFT, with r²SCAN in VASP, a cutoff of 400 eV and no dipole correction. It has a shifted 2×2 mesh, Gaussian smearing of 0.2 eV, whose free energy it follows, and the PAW files Cu and O.", "search": "The kicked atoms are given one common velocity, and the rest start still, at 0 K. Velocity Verlet moves them on VASP's forces, with no thermostat and a time step that keeps each move under about 0.1 Å. As bonds stretch, the electrons are solved again from spin-polarised starts, and a lower state is taken. A trial near the threshold then goes back to about where that state became the lower. The energy that it still gains is added to the outward motion of the kicked atoms and their ligands. A trial ends once the leading atom has turned back, or has come clear, with whatever it carries, by 2.5 Å more than the covalent radii's sum and at least 4 Å, or by 0.8 Å less once it's over the whole slab and pulled by under 0.2 eV/Å. One that does neither in 1.6 ps or 700 steps, or that nears the slab's next image, counts as not leaving. One that is clear counts as leaving if it has energy to spare. That is its kinetic energy along the normal, less the binding that remains and the numerical drift of the total energy, of which a hot molecule, or one with atoms that weren't kicked, is charged only its rise's share. The binding comes from the slab and the fragment calculated apart, each neutral and as it stands. Kicks are tried until one that takes it off and one that doesn't lie within 6%. That assumes that a stronger kick never does less, which can fail where the atom runs into others or can take them with it. Where that seemed likely, a weaker kick was tried too.", "limits": "This is one site and one direction, and counts only the first flight. What leaves is taken to be neutral, and the electrons stay in their lowest state that was found. Their total spin is free to change, which a real flight may be too quick for, and would then cost more. There are no vibrations, which would spread the threshold, and no spin–orbit coupling, which would lower it for a heavy open-shell atom. It isn't the ion energy at which sputtering begins, since an ion passes on only part of its energy, and that has to be turned outwards.", "check_against_measurements": "Three thresholds in r²SCAN were checked against electron-beam damage. A threshold's largest part is the energy to free an atom, which was checked by 24 elements' cohesive energies, without zero-point or spin–orbit terms. In r²SCAN those are a mean of 0.36 eV (6%) off, and the differences between elements 0.51 eV (25%), of which 94% have the right sign. The three thresholds meet the marks that were set beforehand, but those differences miss theirs, of 20%, so a comparison between elemental solids is rough. Cu's own cohesive energy is 3.86 eV, 10.7% over the measured one (Kittel, 2005). Its bonds to other elements weren't checked.", "slab": "Cu₆₀O, over 66 Å². The slab was cut from the bulk crystal, with 5 atomic layers. The lowest 2 are held at the bulk's places. The modified layer is the lowest, in r²SCAN+rVV10 in our DFT code, of those that learned potentials proposed after 6,009 trial structures. A plasma leaves a layer that is less ordered, and often thicker. Its lattice is r²SCAN+rVV10's, from our DFT code. Its free atoms were relaxed in r²SCAN in VASP, to a largest force of 0.02 eV/Å.", "threshold_in_r²SCAN": {"eV": 7.6, "between_eV": [7.452, 7.744], "found": "as the middle of those two kicks, to within 1.9%", "the_Cu_leaves_just_above_it_as": "CuO", "ratio_to_the_frozen_removal_energy": 1.2, "note": "After a kick of 7.452 eV, CuO turns back, with any bonds to the slab stretched far or broken. It then still has 0.6 eV of sideways motion, and wasn't followed further, so it might bounce off, and a kick under this threshold remove it in the end."}, "the_kicked_atoms": {"about": "In r²SCAN, before the kick. Bonds are judged by distance, up to 1.25 times the covalent radii's sum, but none is counted between a compound's cations, and only one for an H on a non-metal. Bader's charges scatter by about 0.1 e between like atoms.", "kicked_mass_Da": 79.5, "depth_of_the_Cu_under_the_highest_atom_Å": 1.09, "bonds_to_the_rest_Å": {"Cu–Cu": [2.47, 2.47, 2.51, 2.54, 2.54, 2.59, 2.59, 2.65, 2.65], "O–Cu": [1.88, 1.88]}, "bonds_within_the_group_Å": {"Cu–O": [1.88]}, "Bader_charges_e": {"the_kicked_Cu": 0.24, "the_whole_group": -0.75, "mean_of_the_atoms_that_hold_it": {"Cu": 0.06}}}, "frozen_removal_energy": {"about": "The energy to take the kicked atoms far away with every atom frozen, theirs and the slab's, as single points on the r²SCAN structure. The slab and the free atoms are each neutral, and each the lowest that a few starting spins led to. The other methods start from r²SCAN's electronic states, and only rVV10 has long-range dispersion. Nothing relaxes, so it's more than a desorption energy.", "eV": {"r²SCAN": 6.33, "r²SCAN+rVV10": 6.7, "PBEsol": 6.71, "RPBE": 4.75}, "the_methods": "agree that it costs energy", "spread_eV": 1.97, "spread_%_of_r²SCAN's": 31.0, "moments_in_r²SCAN_μB": {"free CuO": 1, "the slab that is left": 0.0}}, "trials_in_r²SCAN": [{"kick_eV": 7.452, "outcome": "the Cu turned back, while still moving fast sideways", "after_fs": 244, "steps_calculated": 90, "highest_rise_of_the_group's_centre_Å": 3.88, "gained_by_changes_of_spin_state_eV": 0.02, "drift_of_the_total_energy_%_of_the_kick": -0.5}, {"kick_eV": 7.744, "outcome": "CuO leaves", "after_fs": 215, "steps_calculated": 83, "highest_rise_of_the_group's_centre_Å": 4.3, "kinetic_energy_along_the_normal_eV": 0.17, "binding_that_remains_eV": 0.15, "spare_eV": 0.07, "gained_by_changes_of_spin_state_eV": 0.03, "drift_of_the_total_energy_%_of_the_kick": -0.6}, {"kick_eV": 8.047, "outcome": "CuO leaves", "after_fs": 184, "steps_calculated": 82, "highest_rise_of_the_group's_centre_Å": 4.29, "kinetic_energy_along_the_normal_eV": 0.48, "binding_that_remains_eV": 0.14, "spare_eV": 0.37, "gained_by_changes_of_spin_state_eV": 0.06, "drift_of_the_total_energy_%_of_the_kick": -0.7}, {"kick_eV": 8.69, "outcome": "CuO leaves", "after_fs": 170, "steps_calculated": 75, "highest_rise_of_the_group's_centre_Å": 4.38, "kinetic_energy_along_the_normal_eV": 0.76, "binding_that_remains_eV": -0.02, "spare_eV": 0.81, "gained_by_changes_of_spin_state_eV": 0.03, "drift_of_the_total_energy_%_of_the_kick": -0.6}, {"kick_eV": 9.168, "outcome": "CuO leaves", "after_fs": 177, "steps_calculated": 74, "highest_rise_of_the_group's_centre_Å": 4.54, "kinetic_energy_along_the_normal_eV": 0.62, "binding_that_remains_eV": 0.11, "spare_eV": 0.55, "gained_by_changes_of_spin_state_eV": 0.02, "drift_of_the_total_energy_%_of_the_kick": -0.6}], "the_slowest_flight_that_left": {"about": "In r²SCAN, after the kick of 7.744 eV. The rise, the kinetic energy and the pull are along the normal, for the centre of mass of the kicked atoms with any ligands that hung on them, less any that have broken away. Their moment is that within the PAW spheres, which hold only part of it.", "columns": ["fs", "rise_Å", "kinetic_energy_eV", "the_cell's_potential_energy_eV", "pull_back_eV_per_Å", "moment_μB"], "rows": [[13.43, 0.57, 6.64, 0.92, 2.87, 0.0], [26.17, 1.05, 5.18, 1.79, 3.12, 0.0], [41.91, 1.56, 3.48, 2.35, 3.44, 0.0], [61.77, 2.06, 2.11, 3.28, -0.08, 0.0], [81.8, 2.56, 3.08, 3.96, 1.06, 0.0], [100.89, 3.03, 1.89, 4.62, 2.66, 0.0], [129.76, 3.54, 0.84, 5.67, 1.72, 0.0], [176.45, 4.02, 0.25, 6.58, 0.39, 0.7]], "hardest_pull_eV_per_Å": 3.53, "at_a_rise_of_Å": 1.49, "as_CuO_comes_clear": {"angle_from_the_normal_deg": 48, "kinetic_energy_of_its_sideways_motion_eV": 0.21, "kinetic_energy_of_its_rotation_and_vibration_eV": 0.41, "kinetic_energy_of_the_slab_eV": 0.34, "largest_move_of_an_atom_of_the_slab_Å": 0.29}}, "tests_of_the_method": {"The frozen removal energy in r²SCAN on a shifted 4×4 mesh": {"eV": 6.4, "difference_eV": 0.07, "difference_%": 1.1}}, "structure": {"about": "In Å, with atoms counted from 0.", "cell": [[8.721, 0.0, 0.0], [-4.36, 7.553, 0.0], [0.0, 0.0, 23.3]], "symbols": ["Cu", "Cu", "Cu", "Cu", "Cu", "Cu", "Cu", "Cu", "Cu", "Cu", "Cu", "Cu", "Cu", "Cu", "Cu", "Cu", "Cu", "Cu", "Cu", "Cu", "Cu", "Cu", "Cu", "Cu", "Cu", "Cu", "Cu", "Cu", "Cu", "Cu", "Cu", "Cu", "Cu", "Cu", "Cu", "Cu", "Cu", "Cu", "Cu", "Cu", "Cu", "Cu", "Cu", "Cu", "Cu", "Cu", "Cu", "Cu", "Cu", "Cu", "Cu", "Cu", "Cu", "Cu", "Cu", "Cu", "Cu", "Cu", "Cu", "Cu", "O"], "positions": [[-1.454, 2.518, 2.0], [-1.454, 5.035, 2.0], [-3.634, 6.294, 2.0], [0.727, 1.259, 2.0], [0.727, 3.776, 2.0], [2.907, 0.0, 2.0], [2.907, 2.518, 2.0], [2.907, 5.035, 2.0], [0.727, 6.294, 2.0], [5.087, 1.259, 2.0], [5.087, 3.776, 2.0], [7.267, 0.0, 2.0], [-0.727, 1.259, 4.056], [-0.727, 3.776, 4.056], [-2.907, 5.035, 4.056], [1.454, 0.0, 4.056], [1.454, 2.518, 4.056], [-0.727, 6.294, 4.056], [3.634, 1.259, 4.056], [3.634, 3.776, 4.056], [1.454, 5.035, 4.056], [5.814, 0.0, 4.056], [5.814, 2.518, 4.056], [3.634, 6.294, 4.056], [-0.002, -0.001, 6.108], [-0.002, 2.515, 6.113], [-2.178, 3.772, 6.108], [-2.178, 6.288, 6.112], [2.175, 1.258, 6.108], [-0.002, 5.031, 6.109], [4.36, -0.001, 6.112], [4.354, 2.517, 6.112], [2.178, 3.773, 6.109], [2.181, 6.296, 6.113], [6.541, 1.257, 6.108], [4.36, 5.034, 6.112], [-3.635, 6.297, 8.154], [0.722, 1.261, 8.172], [-1.449, 2.514, 8.172], [-1.45, 5.018, 8.176], [2.903, 0.002, 8.152], [0.721, 3.767, 8.171], [0.721, 6.286, 8.148], [5.091, 1.259, 8.154], [2.89, 2.512, 8.176], [2.903, 5.026, 8.148], [7.273, 0.011, 8.176], [5.091, 3.774, 8.152], [-2.921, 5.039, 10.191], [1.464, -0.024, 10.185], [-0.768, 1.187, 10.285], [-0.771, 3.839, 10.293], [-0.734, 6.303, 10.189], [1.53, 2.511, 10.293], [1.462, 5.05, 10.179], [5.797, -0.014, 10.188], [3.644, 1.249, 10.191], [3.645, 3.774, 10.189], [3.629, 6.272, 10.188], [5.787, 2.515, 10.185], [-0.001, 2.517, 11.377]], "held_atoms": [0, 1, 2, 3, 4, 5, 6, 7, 8, 9, 10, 11, 12, 13, 14, 15, 16, 17, 18, 19, 20, 21, 22, 23], "kicked_atoms": [50, 60], "direction_of_the_kick": [0, 0, 1], "moves_of_over_0.2_Å_by_the_end_of_the_trial_at_7.744_eV": {"Cu 37": [-0.01, -0.04, 0.25], "Cu 38": [-0.03, -0.03, 0.25], "Cu 41": [-0.04, -0.06, 0.28], "Cu 49": [0.09, -0.1, 0.16], "Cu 50": [0.7, 1.22, 4.74], "Cu 51": [0.08, -0.13, 0.17], "Cu 52": [0.02, -0.12, 0.17], "Cu 53": [-0.15, 0.0, 0.17], "Cu 54": [-0.05, -0.09, 0.28], "Cu 57": [-0.11, -0.04, 0.17], "Cu 59": [-0.13, 0.03, 0.16], "O 60": [-0.82, -1.43, 2.52]}}, "run_times": ["r²SCAN relaxation in VASP (61 atoms): 1,377 s on 32 vCPUs (AMD EPYC).", "single point in VASP (r²SCAN), 8 runs (59 to 61 atoms): 208 to 1,209 s each on 32 vCPUs (AMD EPYC, Intel Xeon).", "single points of a free atom or molecule in VASP, in several spin states (r²SCAN), 5 runs (2 atoms): 119 to 308 s each on 16 vCPUs (AMD EPYC, Intel Xeon).", "a leg of a r²SCAN trajectory in VASP, 20 runs (61 atoms): 1,768 to 8,359 s each on 32 vCPUs (AMD EPYC, Intel Xeon).", "single points in VASP (r²SCAN, r²SCAN+rVV10, PBEsol, RPBE), 2 runs (59 to 61 atoms): 292 to 553 s each on 32 vCPUs (AMD EPYC, Intel Xeon).", "single points of a free atom or molecule in VASP, in several spin states (r²SCAN, r²SCAN+rVV10, PBEsol, RPBE) (2 atoms): 165 s on 16 vCPUs (AMD EPYC).", "r²SCAN single point in VASP, with Bader's charges by critic2 (61 atoms): 239 s on 32 vCPUs (AMD EPYC)."]}